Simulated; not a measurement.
{"formula": "Ba2IrAuN", "space_group": "P4/mmm", "property": "Mössbauer parameters", "of": {"nucleus": "197Au"}, "method": {"name": "r²SCAN+rVV10", "program": "dft", "known_error": "Those of linear gold(I) were 11 to 38% too small, and those of square-planar gold(III) up to 1.9 mm/s off, most of all where the measured one is near zero."}, "notes": ["Spin–orbit coupling is left out, which can move the gradients at and beside Ir and Au. In our tests it moved some heavy elements' by next to nothing, and Bi's in Bi₂Se₃ by over half.", "The line was fitted to shifts from −1.47 to +2.45 mm/s, so one outside that range may be further off."], "structure": {"cell": {"a": 5.722, "c": 3.76}, "sites": [["Ba", "2e", 0, 0.5, 0.5], ["Ir", "1a", 0, 0, 0], ["Au", "1c", 0.5, 0.5, 0], ["N", "1b", 0, 0, 0.5]], "relaxed_in": "r²SCAN+rVV10", "starting_structure": "a calculated one from the Open Quantum Materials Database"}, "values": {"sites": {"Au": {"isomer_shift_mm_per_s": null, "quadrupole_splitting_mm_per_s": -0.44, "Vzz_1e21_V_per_m2": -4.11, "asymmetry": 0, "Vzz_axis": "along c (towards a neighbouring Au)"}}}, "ground_state": {"method": "r²SCAN+rVV10", "program": "dft", "energy_above_hull_meV_per_atom": 0, "magnetic_order": "none"}, "notes_on_the_results": {"notes": ["The parameters are for atoms at rest. Velocities are for the γ ray of 77.3 keV. The splitting has the sign of eQVzz, for the ground level's tabulated quadrupole moment Q of +547 mb (Stone, IAEA, INDC(NDS)-0833, 2021).", "At Au the isomer shift comes out as +7.89 mm/s.", "At Au, a coarser mesh of k-points changes the quadrupole splitting by 0.02 mm/s.", "By Löwdin's projections in the DFT code, Au's d orbitals hold 9.74 electrons, and dxy + dx²−y² − (dxz + dyz)/2 − dz² is 0.00, with z along the axis of Vzz. These counts move charge from anions to cations, so they compare only between sites with like neighbours, and to about 0.03 electron. A positive imbalance makes Vzz more positive, but uneven p orbitals, which aren't counted, often outweigh it.", "The isomer shift is against a source in Pt, from the density at the nucleus by a straight line that is fitted to the measured shifts of 12 sites. It misses those by nearly a fifth of their range, so the shift isn't given as a value."]}, "run_times": {"this_property": ["r²SCAN+rVV10 single point with electric field gradients (5 atoms, 3,000 k-points): 26 s on 4 vCPUs (Intel Xeon).", "r²SCAN+rVV10 single point with electric field gradients on a coarser k-mesh as a check (5 atoms, 1,536 k-points): 17 s on 4 vCPUs (Intel Xeon).", "r²SCAN+rVV10 single point (5 atoms, 648 k-points): 15 s on 4 vCPUs (AMD EPYC).", "Together these used 3.9 vCPU-minutes."]}}